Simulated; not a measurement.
{"formula": "Co6NiRh", "space_group": "P-6m2", "property": "plasma frequency and Fermi velocity", "method": {"name": "r²SCAN", "program": "The DFT code and BoltzTraP2 26.3.1", "known_error": "In our tests on 28 metals, its plasma frequencies missed the measured ones by 13% in the median and were mostly too high, most of all in the magnets Fe and FeSn, at 1.7 and 2.6 times the measured."}, "notes": ["BoltzTraP2 interpolated the bands from 189 irreducible k-points. The sums over the Fermi surface are at 300 K, without spin–orbit coupling. The plasma frequency is Drude's, unscreened. All electrons are taken to have one mean free path λ, which isn't calculated. Correlations that make electrons heavier are left out.", "These are the figures of the magnetic order that is given, and can change much with that order.", "The remaining notes are on the crystal's structure and ground state.", "r²SCAN puts the magnetic metals Cr, Fe and Co too low in energy beside many of their compounds, so one that has been made can seem unstable, most of all where that element is among its competing phases.", "r²SCAN can give a metal moments that are too large, or that the real one lacks, and can choose the wrong order."], "caution": "The crystal's structure or ground state is in some doubt; see the notes after the results.", "structure": {"cell": {"a": 5.049, "c": 4.042}, "sites": [["Co", "3j", 0.5067, 0.4933, 0], ["Co", "3k", 0.8321, 0.1679, 0.5], ["Ni", "1a", 0, 0, 0], ["Rh", "1d", "1/3", "2/3", 0.5]], "relaxed_in": "r²SCAN", "starting_structure": "a calculated one from the Alexandria database"}, "values": {"plasma_frequency_eV": 5.41, "rms_fermi_velocity_1e5_m_per_s": 3.77, "resistivity_times_mean_free_path_1e-16_ohm_m2": 8.71, "lowest_plasma_frequency_eV": 5.23, "highest_plasma_frequency_eV": 5.74, "resistivity_times_mean_free_path_along_best_axis_1e-16_ohm_m2": 6.2, "resistivity_times_mean_free_path_along_worst_axis_1e-16_ohm_m2": 10.9, "spin_polarisation_of_current_percent": 56}, "ground_state": {"method": "r²SCAN", "program": "dft", "energy_above_hull_meV_per_atom": 31, "magnetic_order": "ferromagnetic"}, "notes_on_the_results": {"notes": ["The plasma frequency is 5.23 eV in the ab plane and 5.74 along c, with a root mean square of 5.41.", "The resistivity times λ is 10.9 × 10⁻¹⁶ Ω m² in the ab plane and 6.20 along c, with a harmonic mean of 8.71.", "The mean plasma frequency is 4.77 eV for the majority spin and 2.54 eV for the minority spin, which add in squares. In these sums the two spins have 0.13 and 0.74 states per eV and atom, with root-mean-square velocities of 8.55 and 1.92 × 10⁵ m/s. With one relaxation time, the current's spin polarisation is 56%, in favour of the majority spin.", "The remaining notes are on the crystal's structure and ground state.", "The ground state leaves out spin–orbit coupling, which is strong on Rh, and can change or remove the moments, and with them the order and any gap."]}, "run_times": {"this_property": ["r²SCAN single point with band energies, 3 runs (8 atoms, 1,200 k-points, spin-polarised): from 16 s (bands at 84 k-points) to 30 s (bands at 320 k-points) on 16 vCPUs (AMD EPYC), summing to 70 s.", "BoltzTraP2, band interpolation and Boltzmann transport, 2 runs (8 atoms, 19 bands): 40 s (84 irreducible k-points) and 50 s (189 irreducible k-points) on 4 vCPUs (AMD EPYC).", "Together these used 25 vCPU-minutes."]}}